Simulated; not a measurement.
{"formula": "SrClF", "space_group": "P4/nmm", "property": "point defect", "of": {"defect": "F on Cl's site"}, "method": {"name": "HSE06 supercell at one k-point, with the atoms held where r²SCAN left them after a search in PBEsol, and corrected for its size", "program": "VASP 6.6.1, with our DFT code for the band gap and the permittivities, and pydefect 0.10.1 for the correction"}, "notes": ["An electron that might trap itself beside it wasn't sought.", "The remaining notes are on the crystal's structure and ground state.", "The gap of a halide in r²SCAN is typically 25 to 35% too narrow, by our tests."], "caution": "Some of these results are doubtful; see the notes after them.", "values": {"stable_charges": null, "transition_levels": null}, "structure": {"origin_choice": 2, "cell": {"a": 4.124, "c": 6.98}, "sites": [["Sr", "2c", 0.25, 0.25, 0.2002], ["Cl", "2c", 0.25, 0.25, 0.6453], ["F", "2a", 0.75, 0.25, 0]], "relaxed_in": "r²SCAN", "starting_structure": "a measured one from the Crystallography Open Database"}, "ground_state": {"method": "r²SCAN", "program": "our DFT code", "energy_above_hull_meV_per_atom": 0, "magnetic_order": "none"}, "notes_on_the_results": {"notes": ["Charges from +2 to −2 were calculated, in a supercell of 48 atoms whose images lie 10.8 Å apart. There, at one mean-value k-point, away from Γ, VASP relaxed 17 defect structures with PBEsol, and then, with r²SCAN, the best at each charge that the defect held. A relaxation stops, often at its first step in the second functional, once it is predicted to gain under 4 meV more in the first or 8 meV in the second, and that gain is counted. One that runs out of steps may have up to 50 meV left. The size correction (after Kumagai and Oba) uses a static permittivity of 8.1.", "VASP then ran HSE06 on four of the defect's structures and on the perfect cell, with the atoms held. Those are the states that were stable in r²SCAN or might become so, and the hybrid hasn't tested any other charge. The valence-band top is the perfect cell's highest level, moved by r²SCAN's step from its k-point to the true top, and the gap of 7.4 eV is HSE06's by our DFT code.", "Its levels in HSE06 aren't settled, since the study in r²SCAN, with self-interaction taken out, traps a hole on it, and the hybrid binds it less than that study does, and by under 0.6 eV if at all, on a structure from that study.", "Counting from the valence-band top, the study from r²SCAN's energies, in the same gap, has (+1/0) at 1.05 eV; (0/−1) at 7.22 eV. That study's energy at a charge of +1 isn't plain r²SCAN's, whose self-interaction tends to spread a carrier. The trapped hole's energy is taken from its orbital, as calculated in the same structure without that carrier. Not all of that study's levels are settled.", "These further numbers aren't settled. By HSE06's own states, at +1, 0, −1 and −2, (+1/0) lies 0.54 eV inside the valence band, and (0/−1) lies 0.10 eV below the conduction-band bottom."], "on_the_method": {"known_error": "This sort of defect wasn't checked systematically, but donors' levels deeper than 0.1 eV were 0.3 eV from measured ones on average, and anion vacancies' 0.5 eV."}}, "run_times": {"this_property": ["Our DFT code, r²SCAN single point (6 atoms, 72 k-points): 8 s on 4 vCPUs (Intel Xeon).", "Our DFT code, HSE06 single point (6 atoms, 75 k-points): 8 s on 16 vCPUs (Intel Xeon).", "Our DFT code, r²SCAN single point with band energies (6 atoms, 245 k-points, bands at 4 k-points): 9 s on 4 vCPUs (Intel Xeon).", "Our DFT code, r²SCAN DFPT Γ-point phonons, permittivity and Born charges with their ground state (6 atoms, 72 k-points, further k-points of its own for the field's response): 15 s on 4 vCPUs (AMD EPYC).", "pydefect, finite-size charge corrections, 25 runs: 2 to 4 s each on 4 vCPUs (AMD EPYC), summing to 60 s.", "Its runs, timed or not, include those on the perfect crystal, and the semilocal search for the defect's structures."]}}